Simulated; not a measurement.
{"formula": "Li2(N2H4)(BH4)2", "space_group": "P2_12_12_1", "property": "band gap", "method": {"name": "HSE06, without phonons or spin–orbit coupling, but for the values that name the coupling", "program": "dft"}, "notes": ["HSE06's band edges were sought on its k-mesh, at points where the ground state's bands lie at or near their edges, and where its own levels pointed to a narrower gap. So a place that symmetry doesn't fix is usually taken from those bands, and is only rough.", "Coordinates of k are in the reciprocal axes of the conventional cell."], "caution": "The crystal's structure or ground state is in some doubt; see the notes after the results.", "values": {"band_gap_eV": 7.74, "gap_type": "indirect, but nearly direct", "valence_top_at": "near k = (0.33, 0, 0)", "conduction_bottom_at": "near k = (0, 0, 0.33)", "least_direct_gap_eV": 7.76, "least_direct_gap_at": "near k = (0, 0, 0.33)", "band_gap_with_spin_orbit_eV": 7.74}, "structure": {"cell": {"a": 6.72, "b": 7.398, "c": 11.429}, "sites": [["Li", "4a", 0.2505, 0.0928, 0.2324], ["Li", "4a", 0.2384, 0.5822, 0.2572], ["B", "4a", -0.005, 0.9394, 0.8905], ["B", "4a", 0.0038, 0.8449, 0.2798], ["N", "4a", 0.0854, 0.963, 0.584], ["N", "4a", 0.1154, 0.392, 0.9125], ["H", "4a", -0.0073, 0.0445, 0.8072], ["H", "4a", 0.0068, 0.9869, 0.3345], ["H", "4a", 0.0241, 0.0216, 0.9808], ["H", "4a", -0.0006, 0.7211, 0.3502], ["H", "4a", 0.0718, 0.0998, 0.592], ["H", "4a", 0.1009, 0.2561, 0.9244], ["H", "4a", 0.1657, 0.3624, 0.6013], ["H", "4a", 0.1405, 0.3388, 0.285], ["H", "4a", 0.1442, 0.9441, 0.5027], ["H", "4a", 0.1502, 0.8339, 0.2172], ["H", "4a", 0.1253, 0.8253, 0.878], ["H", "4a", 0.195, 0.4396, 0.9821]], "relaxed_in": "r²SCAN+rVV10", "starting_structure": "a measured one from the Crystallography Open Database"}, "ground_state": {"method": "r²SCAN+rVV10", "program": "dft", "energy_above_hull_meV_per_atom": 121, "band_gap_eV": 6.61, "magnetic_order": "none"}, "notes_on_the_results": {"notes": ["Spin–orbit coupling doesn't change the gap in r²SCAN on this structure, and so is taken not to change HSE06's.", "The remaining notes are on the crystal's structure and ground state.", "The crystal's relaxation moved far from the starting structure.", "Its volume ends 10% smaller than in the measured structure from which it began. The calculation leaves out thermal and zero-point expansion."], "on_the_method": {"known_error": "In our tests on 19 crystals other than halides to which it gave over 6 eV, HSE06 missed the measured gap, mostly an edge of absorption, by 0.65 eV on average, and was usually too narrow."}}, "run_times": {"this_property": ["HSE06 single point with band energies (72 atoms, 12 k-points, bands at 8 k-points): 80 s on 16 vCPUs (AMD EPYC).", "r²SCAN single point (72 atoms, 18 k-points): 19 s on 4 vCPUs (AMD EPYC).", "r²SCAN single point (72 atoms, 90 k-points): 26 s on 16 vCPUs (AMD EPYC).", "r²SCAN single point with band energies, 2 runs (72 atoms, 18 k-points): 21 s (bands at 22 k-points) and 42 s (bands at 56 k-points) on 16 vCPUs (AMD EPYC).", "r²SCAN+SOC single point with band energies (72 atoms, 18 k-points, with a search for the band edges over many further k-points): 2.3 min on 16 vCPUs (AMD EPYC).", "Together these used 83 vCPU-minutes.", "Of these, the runs added for a study of the band edges with spin–orbit coupling (methods run: r²SCAN, r²SCAN+SOC) used 61 vCPU-minutes.", "A calculation may also rest on runs that weren't added for it."]}}